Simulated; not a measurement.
{"formula": "Ca2IrGa2", "space_group": "C2/c", "property": "Bader charges", "method": {"name": "r²SCAN, with Bader's analysis of the density", "program": "our DFT code", "known_error": "In our tests on over 100 crystals, our DFT code's and VASP's mean charges of an element differed by 0.01 e in the median, and by about 0.3 e at most, in perchlorates, where our DFT code's match a calculation with all the electrons."}, "notes": ["A Bader charge is not an oxidation state: in a salt it's usually smaller, and in an alloy it also counts how the atoms share the space.", "Our own script averages the atoms' charges, and gives any maximum of the density on a bond between two like atoms of a non-metal or metalloid to those atoms.", "Electrons between the atoms, as in an electride, count as an atom's unless the density has a maximum there.", "The values leave out spin–orbit coupling."], "values": {"mean_charges_e": {"Ca": 1.35, "Ir": -1.9, "Ga": -0.4}, "mean_basin_volumes_Å3": {"Ca": 14.6, "Ir": 33.8, "Ga": 22.7}}, "structure": {"cell": {"a": 9.664, "b": 5.641, "c": 8.1, "beta": 101.28}, "sites": [["Ca", "8f", 0.1523, 0.1094, 0.1637], ["Ir", "4e", 0, 0.61, 0.25], ["Ga", "8f", 0.122, 0.3829, 0.5019]], "relaxed_in": "r²SCAN", "starting_structure": "a calculated one from the Alexandria database"}, "ground_state": {"method": "r²SCAN", "program": "our DFT code", "energy_above_hull_meV_per_atom": 53, "magnetic_order": "none"}, "run_times": {"this_property": ["Our DFT code, r²SCAN single point with Bader charges (10 atoms, 405 k-points): 28 s on 16 vCPUs (Intel Xeon)."]}}